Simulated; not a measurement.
{"subject": "A step of wet etching: the Si–N bond of Si(OH)₃–NH₂, attacked in water by water, helped by NH₃, with 3 further water molecules", "context": "The cluster is a free molecule that stands for one site of silicon nitride, with no lattice to hold it. The etchant is met in ammonia and the SC-1 clean. Clusters and etchants are crossed systematically, so this needn't be a workable etch, and one step's rate isn't a film's etch rate.", "cluster_smiles": "O[Si:1](O)(O)[NH2:2]", "etchant_smiles": "[OH2:3].N", "numbered_atoms": "1 is the centre, 2 leaves it, and 3 or an atom like it attacks. Protons on N, O, S and halogens are free to move, so the names are of the starting forms.", "total_charge": 0, "method": {"search": "A learned potential (OrbMol-v2), with a correction for the solvent that we fitted to DFT, searched at random for the complexes, intermediates and saddles, with protons passing directly or by way of the other molecules. It kept only paths on which the named etchant breaks the named bond, though a water may bind the centre too, and which leave the cluster's other bonds whole. So an attack by another of the molecules, on another bond or on a capping group may be faster. Most of that search ran on a quicker network that we taught to copy the potential, which then refined the lowest. All structures are closed shells, so no path by way of radicals, or of the solid's own electrons and holes, was searched.", "structures_and_vibrations": "B3LYP-D4 in PySCF, in a C-PCM continuum of water with SMD's radii (but at least 2 Å for metals), then converged the lowest candidates, followed each saddle downhill to both its ends by relaxations in short steps, and gave the vibrations, by differences of its forces. Its basis is def2-SVP on H to F, and def2-TZVP on heavier atoms without the main groups' f functions, with diffuse functions on N, chalcogens and halogens. Every structure, vibration and energy here is from DFT or beyond. ", "energies": "Final energies are single points by PySCF, in the def2-TZVPD basis with density fitting, in SMD's continuum of water at 25 °C, with SMD18's radii for Br and I and at least 2 Å for each metal. Elements past Kr have def2's scalar-relativistic core potentials, and there is no other relativity, no spin–orbit coupling and no counterpoise correction. The second continuum is C-PCM, with 1.2 times the van der Waals radii (1.32 Å for H, and at least 2.4 Å for metals) and no surface tensions. The values in a vacuum are on the same structures. There most ions with two or more negative charges don't bind their last electrons, which only the basis holds in. CCSD(T) is a composite estimate of its basis limit in a vacuum, with ωB97M-V's solvation energy added: Hartree–Fock in quadruple zeta, MP2's correlation extrapolated from triple and quadruple zeta (both by PySCF), and Psi4's DLPNO-CCSD(T) less its local MP2 in triple zeta, with its normal cut-offs, but for a tight one on pairs and looser ones on triples. The bases are jun-cc-pV(n+d)Z for H, B to F and Al to Cl, cc-pwCVnZ for the d block, and aug-cc-pwCVnZ less its highest diffuse shell for the heavier p block, with core potentials from Cu on. The d block's outer cores and the heavier p block's d shells are correlated, and other cores are frozen. On 14 small reactions of ours, the local approximation was 0.014 eV (0.6% of their mean size) from canonical CCSD(T) on average, and at most 0.04 eV (3%), and bound every complex a little too weakly.", "charges_and_bond_orders": "Charges, Wiberg's bond orders (both in intrinsic atomic orbitals) and frontier levels are ωB97M-V's in SMD. Atoms are numbered by their lines in that point's own structure, and angles are in degrees.", "free_energies": "A free energy adds to each method's energy the zero-point and thermal terms of a rigid rotor and harmonic oscillator, with Grimme's free-rotor entropy for soft modes, at 1 mol/L. Each state is the lowest arrangement that was found for it, with no symmetry number or entropy of conformers, so values are for one bond. Changes of conformer and of hydrogen bonds, the moves of protons away from an intermediate's centre or within the reactants' and products' complexes, and a metal's uptake of water are all taken to be fast.", "barriers_and_rates": "The barrier is the largest rise in free energy along the path, from the separate reactants, their complex, or any intermediate that is reached before that rise's top. B3LYP-D4, with estimated thermal terms, judges which minima off the path are so reached. But where such a minimum seemed deep enough to raise the barrier, and its way in lay within about 30 kJ/mol of that top, ωB97M-V at 25 °C settles it for all methods. Every method's barrier is along the path that is lowest by ωB97M-V, which needn't be its own lowest. Rates are Eyring's, with no tunnelling or recrossing. The continuum is that of pure water at 25 °C at every temperature, which is a rough stand-in for a hot or concentrated bath, and its own entropy is counted in the energy. Bringing molecules together costs a gas's entropy here, so a barrier from the separate reactants probably grows too fast with temperature, by roughly 15 kJ/mol in 100 K, and these rates give no reliable activation energy."}, "known_errors": "These calculations missed their check against measurements, in every method. On 31 measured rates of molecules in water, ωB97M-V's barriers are 13 kJ/mol (17%) off on average, which is over a hundredfold in rate. It orders 49 of 53 clearly different pairs of molecules' rates rightly, but its differences are about as far off as the measured ones are large. Against 19 etch rates of Si, Ge and their compounds, each taken as one site's barrier, it's 27 kJ/mol (30%) off, and orders only 16 of 21 clear pairs rightly, so it doesn't predict selectivities. Its 22 activation energies are 30 kJ/mol (51%) too low on average. No molecule tested an oxidation, fluoride's attack on Si, or any bond of Si or Ge but Si–O, and nothing tested HfO₂, ZrO₂, a low-k film or any III–V compound but AlN. For Si–N bonds, ωB97M-V's barriers are 38 kJ/mol (40%) too low on average against six etch rates of silicon nitride, and they wrongly make it faster than silica in dilute HF. Water's own path also runs in such a bath, so a barrier above water's doesn't mean that this etchant slows the step. In our own tests, three new searches in place of the one, with an earlier and less thorough way of following them up, moved 102 barriers by 4 kJ/mol (6%) on average, 13 of them by over 10, and by at most 26. Converging and vibrating the structures again in a triple-zeta basis on every atom moved 21 smaller cases' barriers by 1.2 kJ/mol (1.4%) on average, and by at most 4. The forces leave out the grid's response. Adding it, on a finer grid, moved 34 structures' free energies by 0.3 kJ/mol on average (0.4% of a typical barrier), and by at most 3.", "separate_reactants": {"about": "The zero of every level is the cluster alone at 1 mol/L, and the etchant together with its waters at 1 mol/L, each in the continuum.", "cluster": {"centre": "Si2", "centre's_charge": 1.91, "centre's_neighbours": [{"atoms": "Si2–N1", "group": "NH₂, which leaves", "length_ang": 1.694, "bond_order": 0.83, "charge": -1.07, "hydrogen_bonds_accepted": 0}, {"atoms": "Si2–O3", "group": "OH", "length_ang": 1.649, "bond_order": 0.73, "charge": -0.92, "hydrogen_bonds_accepted": 0, "angle_from_the_leaving_atom": 118}, {"atoms": "Si2–O4", "group": "OH", "length_ang": 1.646, "bond_order": 0.74, "charge": -0.92, "hydrogen_bonds_accepted": 0, "angle_from_the_leaving_atom": 104}, {"atoms": "Si2–O5", "group": "OH", "length_ang": 1.644, "bond_order": 0.73, "charge": -0.92, "hydrogen_bonds_accepted": 0, "angle_from_the_leaving_atom": 111}], "highest_filled_eV": -10.012, "lowest_empty_eV": 0.642}, "etchant_with_its_waters": {"molecules": "NH₃ + 4 H₂O", "highest_filled_eV": -10.638, "imaginary_modes_counted_as_real_per_cm": ["34i"]}}, "mechanism": "associative: the centre takes a new group, and the bond breaks afterwards", "lowest_path_found": [{"point": "the reactants' complex", "molecules": "SiH₄NO₃⁻ + NH₄⁺ + 4 H₂O", "free_energy_at_25_C_kJ_per_mol": {"ωB97M-V": 27.9, "PBE0-D3(BJ)": 16.8, "r²SCAN-D4": 13.1, "LC-ωPBE-D3(BJ)": 27.3, "CCSD(T)": 33.5, "ωB97M-V in C-PCM": 32.2}, "energy_without_thermal_terms_by_ωB97M-V_kJ_per_mol": -49.3, "centre": "Si2", "centre's_charge": 1.85, "centre's_neighbours": [{"atoms": "Si2–N5", "group": "NH₂, which leaves", "length_ang": 1.742, "bond_order": 0.71, "charge": -1.03, "hydrogen_bonds_accepted": 1}, {"atoms": "Si2–O1", "group": "O", "length_ang": 1.591, "bond_order": 0.95, "charge": -1.09, "hydrogen_bonds_accepted": 2, "angle_from_the_leaving_atom": 111}, {"atoms": "Si2–O3", "group": "OH", "length_ang": 1.659, "bond_order": 0.71, "charge": -0.95, "hydrogen_bonds_accepted": 0, "angle_from_the_leaving_atom": 107}, {"atoms": "Si2–O4", "group": "OH", "length_ang": 1.668, "bond_order": 0.7, "charge": -0.93, "hydrogen_bonds_accepted": 0, "angle_from_the_leaving_atom": 107}]}, {"point": "saddle 1", "what": "Between the two ends of its descents, Si2–O6 forms and H16 moves from O6 to N7.", "unstable_mode_per_cm": "166i", "that_mode_mostly_changes": ["Si2–O6"], "free_energy_at_25_C_kJ_per_mol": {"ωB97M-V": 44.3, "PBE0-D3(BJ)": 43.0, "r²SCAN-D4": 34.6, "LC-ωPBE-D3(BJ)": 43.2, "CCSD(T)": 49.8, "ωB97M-V in C-PCM": 53.7}, "energy_without_thermal_terms_by_ωB97M-V_kJ_per_mol": -16.0, "centre": "Si2", "centre's_charge": 1.84, "centre's_neighbours": [{"atoms": "Si2–N5", "group": "NH₃, which leaves", "length_ang": 1.9, "bond_order": 0.47, "charge": -0.77, "hydrogen_bonds_accepted": 0}, {"atoms": "Si2–O1", "group": "OH", "length_ang": 1.656, "bond_order": 0.73, "charge": -0.92, "hydrogen_bonds_accepted": 0, "angle_from_the_leaving_atom": 91}, {"atoms": "Si2–O3", "group": "O", "length_ang": 1.582, "bond_order": 0.94, "charge": -1.04, "hydrogen_bonds_accepted": 3, "angle_from_the_leaving_atom": 100}, {"atoms": "Si2–O4", "group": "OH", "length_ang": 1.654, "bond_order": 0.73, "charge": -0.92, "hydrogen_bonds_accepted": 0, "angle_from_the_leaving_atom": 92}, {"atoms": "Si2–O6", "group": "OH₂", "length_ang": 2.291, "bond_order": 0.22, "charge": -0.76, "hydrogen_bonds_accepted": 0, "angle_from_the_leaving_atom": 172}], "other_changing_bonds": [{"atoms": "O6–H16", "length_ang": 1.03, "bond_order": 0.66}], "other_imaginary_modes_counted_as_real_per_cm": ["46i"]}, {"point": "intermediate 1", "what": "an adduct", "molecules": "SiH₆NO₄⁻ + NH₄⁺ + 3 H₂O", "free_energy_at_25_C_kJ_per_mol": {"ωB97M-V": 18.5, "PBE0-D3(BJ)": 14.3, "r²SCAN-D4": 2.8, "LC-ωPBE-D3(BJ)": 13.8, "CCSD(T)": 23.6, "ωB97M-V in C-PCM": 29.0}, "energy_without_thermal_terms_by_ωB97M-V_kJ_per_mol": -55.7, "centre": "Si2", "centre's_charge": 1.83, "centre's_neighbours": [{"atoms": "Si2–N5", "group": "NH₃, which leaves", "length_ang": 2.035, "bond_order": 0.37, "charge": -0.76, "hydrogen_bonds_accepted": 0}, {"atoms": "Si2–O1", "group": "O", "length_ang": 1.625, "bond_order": 0.81, "charge": -1.02, "hydrogen_bonds_accepted": 3, "angle_from_the_leaving_atom": 90}, {"atoms": "Si2–O3", "group": "OH", "length_ang": 1.694, "bond_order": 0.68, "charge": -0.94, "hydrogen_bonds_accepted": 0, "angle_from_the_leaving_atom": 83}, {"atoms": "Si2–O4", "group": "OH", "length_ang": 1.692, "bond_order": 0.68, "charge": -0.93, "hydrogen_bonds_accepted": 0, "angle_from_the_leaving_atom": 83}, {"atoms": "Si2–O8", "group": "OH", "length_ang": 1.771, "bond_order": 0.57, "charge": -0.91, "hydrogen_bonds_accepted": 1, "angle_from_the_leaving_atom": 175}]}, {"point": "saddle 2", "what": "Between the two ends of its descents, H18 moves from N7 to O1.", "unstable_mode_per_cm": "574i", "that_mode_mostly_changes": ["O1–H18", "N7–H18"], "free_energy_at_25_C_kJ_per_mol": {"ωB97M-V": 12.1, "PBE0-D3(BJ)": 7.4, "r²SCAN-D4": -4.7, "LC-ωPBE-D3(BJ)": 6.8, "CCSD(T)": 17.4, "ωB97M-V in C-PCM": 22.5}, "energy_without_thermal_terms_by_ωB97M-V_kJ_per_mol": -55.9, "note": "By ωB97M-V, with the thermal terms, it lies under a neighbouring minimum, and so is no barrier from that side.", "centre": "Si2", "centre's_charge": 1.83, "centre's_neighbours": [{"atoms": "Si2–N5", "group": "NH₃, which leaves", "length_ang": 2.024, "bond_order": 0.38, "charge": -0.76, "hydrogen_bonds_accepted": 0}, {"atoms": "Si2–O1", "group": "O", "length_ang": 1.634, "bond_order": 0.78, "charge": -0.99, "hydrogen_bonds_accepted": 3, "angle_from_the_leaving_atom": 89}, {"atoms": "Si2–O3", "group": "OH", "length_ang": 1.691, "bond_order": 0.68, "charge": -0.93, "hydrogen_bonds_accepted": 0, "angle_from_the_leaving_atom": 83}, {"atoms": "Si2–O4", "group": "OH", "length_ang": 1.689, "bond_order": 0.69, "charge": -0.93, "hydrogen_bonds_accepted": 0, "angle_from_the_leaving_atom": 84}, {"atoms": "Si2–O8", "group": "OH", "length_ang": 1.764, "bond_order": 0.58, "charge": -0.91, "hydrogen_bonds_accepted": 1, "angle_from_the_leaving_atom": 177}], "other_changing_bonds": [{"atoms": "O1–H18", "length_ang": 1.285, "bond_order": 0.35}, {"atoms": "N7–H18", "length_ang": 1.22, "bond_order": 0.51}]}, {"point": "intermediate 2", "what": "an adduct", "molecules": "SiH₇NO₄ + NH₃ + 3 H₂O", "free_energy_at_25_C_kJ_per_mol": {"ωB97M-V": -2.4, "PBE0-D3(BJ)": -2.0, "r²SCAN-D4": -11.2, "LC-ωPBE-D3(BJ)": -2.3, "CCSD(T)": 0.2, "ωB97M-V in C-PCM": 0.9}, "energy_without_thermal_terms_by_ωB97M-V_kJ_per_mol": -80.6, "centre": "Si2", "centre's_charge": 1.85, "centre's_neighbours": [{"atoms": "Si2–N5", "group": "NH₃, which leaves", "length_ang": 1.993, "bond_order": 0.4, "charge": -0.76, "hydrogen_bonds_accepted": 0}, {"atoms": "Si2–O1", "group": "OH", "length_ang": 1.666, "bond_order": 0.72, "charge": -0.94, "hydrogen_bonds_accepted": 0, "angle_from_the_leaving_atom": 85}, {"atoms": "Si2–O3", "group": "OH", "length_ang": 1.685, "bond_order": 0.69, "charge": -0.93, "hydrogen_bonds_accepted": 0, "angle_from_the_leaving_atom": 84}, {"atoms": "Si2–O4", "group": "OH", "length_ang": 1.685, "bond_order": 0.69, "charge": -0.93, "hydrogen_bonds_accepted": 0, "angle_from_the_leaving_atom": 84}, {"atoms": "Si2–O8", "group": "OH", "length_ang": 1.741, "bond_order": 0.59, "charge": -0.88, "hydrogen_bonds_accepted": 2, "angle_from_the_leaving_atom": 180}]}, {"point": "saddle 3", "what": "Between the two ends of its descents, Si2–N5 breaks.", "unstable_mode_per_cm": "125i", "that_mode_mostly_changes": ["Si2–N5"], "free_energy_at_25_C_kJ_per_mol": {"ωB97M-V": 7.7, "PBE0-D3(BJ)": 9.8, "r²SCAN-D4": 1.4, "LC-ωPBE-D3(BJ)": 12.0, "CCSD(T)": 13.0, "ωB97M-V in C-PCM": 8.9}, "energy_without_thermal_terms_by_ωB97M-V_kJ_per_mol": -55.0, "centre": "Si2", "centre's_charge": 1.89, "centre's_neighbours": [{"atoms": "Si2–N5", "group": "NH₃, which leaves", "length_ang": 2.545, "bond_order": 0.18, "charge": -0.82, "hydrogen_bonds_accepted": 0}, {"atoms": "Si2–O1", "group": "OH", "length_ang": 1.634, "bond_order": 0.75, "charge": -0.93, "hydrogen_bonds_accepted": 1, "angle_from_the_leaving_atom": 79}, {"atoms": "Si2–O3", "group": "OH", "length_ang": 1.659, "bond_order": 0.72, "charge": -0.92, "hydrogen_bonds_accepted": 0, "angle_from_the_leaving_atom": 77}, {"atoms": "Si2–O4", "group": "OH", "length_ang": 1.651, "bond_order": 0.74, "charge": -0.91, "hydrogen_bonds_accepted": 0, "angle_from_the_leaving_atom": 82}, {"atoms": "Si2–O6", "group": "OH", "length_ang": 1.686, "bond_order": 0.66, "charge": -0.9, "hydrogen_bonds_accepted": 1, "angle_from_the_leaving_atom": 179}]}, {"point": "the products' complex", "molecules": "SiH₄O₄ + 2 NH₃ + 3 H₂O", "free_energy_at_25_C_kJ_per_mol": {"ωB97M-V": -35.8, "PBE0-D3(BJ)": -42.2, "r²SCAN-D4": -49.2, "LC-ωPBE-D3(BJ)": -34.4, "CCSD(T)": -33.4, "ωB97M-V in C-PCM": -38.5}, "energy_without_thermal_terms_by_ωB97M-V_kJ_per_mol": -95.2, "centre": "Si2", "centre's_charge": 1.92, "centre's_neighbours": [{"atoms": "Si2–N5", "group": "NH₃, which leaves", "length_ang": 3.717, "bond_order": 0, "charge": -0.81, "hydrogen_bonds_accepted": 1}, {"atoms": "Si2–O1", "group": "OH", "length_ang": 1.648, "bond_order": 0.73, "charge": -0.95, "hydrogen_bonds_accepted": 0}, {"atoms": "Si2–O3", "group": "OH", "length_ang": 1.64, "bond_order": 0.75, "charge": -0.95, "hydrogen_bonds_accepted": 0}, {"atoms": "Si2–O4", "group": "OH", "length_ang": 1.623, "bond_order": 0.79, "charge": -0.97, "hydrogen_bonds_accepted": 0}, {"atoms": "Si2–O9", "group": "OH", "length_ang": 1.639, "bond_order": 0.74, "charge": -0.94, "hydrogen_bonds_accepted": 1}], "imaginary_modes_counted_as_real_per_cm": ["45i"]}], "barrier": {"at_25_C_kJ_per_mol": {"ωB97M-V": 44.3, "PBE0-D3(BJ)": 43.0, "r²SCAN-D4": 34.6, "LC-ωPBE-D3(BJ)": 43.2, "CCSD(T)": 49.8, "ωB97M-V in C-PCM": 53.7}, "range_over_the_methods_kJ_per_mol": 19.1, "that_range_as_percent_of_ωB97M-V's_barrier": 43, "by_ωB97M-V_it_runs": "from the separate reactants to saddle 1", "its_parts_by_ωB97M-V_kJ_per_mol": {"energy_in_a_vacuum": 11.1, "the_continuum": -27.1, "zero_point_energy": 11.8, "thermal_enthalpy": 0.6, "minus_T_times_entropy": 48.0}, "the_same_rise_by_the_structures'_B3LYP-D4_kJ_per_mol": 41.9}, "rates": [{"celsius": 25, "barrier_by_ωB97M-V_kJ_per_mol": 44.3, "log10_of_the_rate_per_second_with_1_mol_per_L_of_etchant": {"ωB97M-V": 5.0, "PBE0-D3(BJ)": 5.3, "r²SCAN-D4": 6.7, "LC-ωPBE-D3(BJ)": 5.2, "CCSD(T)": 4.1, "ωB97M-V in C-PCM": 3.4}, "log10_of_the_dilute_rate_constant_from_the_separate_reactants_by_ωB97M-V_L_per_mol_s": 5.0}, {"celsius": 80, "barrier_by_ωB97M-V_kJ_per_mol": 54.2, "log10_of_the_rate_per_second_with_1_mol_per_L_of_etchant": {"ωB97M-V": 4.8, "PBE0-D3(BJ)": 5.0, "r²SCAN-D4": 6.3, "LC-ωPBE-D3(BJ)": 5.0, "CCSD(T)": 4.0, "ωB97M-V in C-PCM": 3.5}}], "net_reaction": {"about": "That bond's reaction with the neutral reagent, between separate molecules in the continuum with no explicit water, each at 1 mol/L but for water, which is pure. Against eight measured equilibria, ωB97M-V's net reactions are 28 kJ/mol (109%) too favourable for the four in which HF replaces a borate's OH, and 6 (47%) off on average for the rest.", "smiles": "N[Si](O)(O)O + O >> N + O[Si](O)(O)O", "free_energy_at_25_C_kJ_per_mol": {"ωB97M-V": -44.4, "PBE0-D3(BJ)": -42.2, "r²SCAN-D4": -47.3, "LC-ωPBE-D3(BJ)": -41.1, "CCSD(T)": -44.9, "ωB97M-V in C-PCM": -50.0}, "energy_without_thermal_terms_by_ωB97M-V_kJ_per_mol": -36.4}, "other_saddles_or_held_points": {"about": "These are the structures' own B3LYP-D4 energies, with no thermal terms, above the reactants' complex. None is on the paths above.", "list": [{"between": ["the products' complex", "intermediate 1"], "is_a_saddle": true, "energy_kJ_per_mol": 24.0, "changing_bonds_ang": ["Si–N 2.63"]}, {"between": ["intermediate 1", "an adduct"], "is_a_saddle": true, "energy_kJ_per_mol": 44.8, "changing_bonds_ang": ["N–H 1.33", "O–H 1.18"]}, {"between": ["the reactants' complex", "an adduct"], "is_a_saddle": true, "energy_kJ_per_mol": 46.8, "changing_bonds_ang": ["Si–O 2.33"]}, {"between": ["intermediate 2", "an adduct"], "is_a_saddle": true, "energy_kJ_per_mol": 57.9, "changing_bonds_ang": ["O–H 1.18", "O–H 1.43", "O–H 1.25", "O–H 1.07"]}, {"between": ["the reactants' complex", "an adduct"], "is_a_saddle": true, "energy_kJ_per_mol": 58.9, "changing_bonds_ang": ["Si–O 2.02", "O–H 1.21", "O–H 1.21"]}]}, "starts_in_the_search": 9438, "series": ["Si–NH₂, with NH₂ or OH on the centre, in which what changes is the number of OH groups on the centre", "Si(OH)₃ bound to N, in which what changes is the group that leaves", "M(OH)₃–NH₂, in which what changes is the element M", "Si(OH)₃–NH₂ with each etchant"], "structures_ang": {"the separate cluster": ["N -0.417 1.092 0.897", "Si 0.075 -0.104 -0.197", "O 1.586 -0.743 -0.027", "O -1.065 -1.280 -0.042", "O 0.206 0.508 -1.717", "H -0.840 0.843 1.788", "H 0.068 1.985 0.951", "H 1.810 -1.150 0.822", "H -0.874 -2.156 -0.409", "H -0.549 1.004 -2.066"], "the reactants' complex": ["O -1.625 -0.378 0.111", "Si -1.442 0.404 -1.263", "O -1.173 2.032 -1.090", "O -2.774 0.324 -2.264", "N -0.097 -0.231 -2.169", "O 0.863 2.413 0.774", "N 1.583 -1.371 1.345", "O 2.228 0.439 -0.727", "O -0.625 -2.791 0.308", "O -0.389 0.497 2.214", "H -1.011 0.669 2.935", "H -0.457 2.279 -0.462", "H -3.618 0.611 -1.886", "H 0.033 0.156 -3.105", "H -0.059 -1.249 -2.242", "H 1.929 1.229 -0.230", "H 1.059 3.254 1.213", "H 2.337 -1.845 1.849", "H 0.910 -2.062 0.941", "H 1.041 -0.757 1.980", "H 1.433 0.200 -1.284", "H 1.963 -0.772 0.574", "H -1.060 -1.885 0.184", "H -0.548 -3.162 -0.583", "H -0.941 0.168 1.421", "H 0.442 1.828 1.456"], "saddle 1": ["O 1.306 -1.022 1.583", "Si 1.289 -0.139 0.182", "O 0.037 0.758 -0.181", "O 2.415 -0.540 -0.961", "N 2.442 1.168 0.939", "O 0.154 -1.916 -0.713", "N -2.357 -1.903 0.177", "O 0.271 3.390 -0.544", "O -2.029 0.956 1.485", "O -1.411 0.474 -2.395", "H 0.758 -1.819 1.595", "H 2.656 1.917 0.270", "H 2.122 -1.183 -1.623", "H 3.341 0.785 1.254", "H 2.012 1.621 1.752", "H -0.821 -1.953 -0.382", "H 0.521 -2.800 -0.558", "H -3.062 -1.891 -0.564", "H -2.604 -2.668 0.808", "H -2.455 -1.027 0.703", "H 0.393 3.514 -1.497", "H 0.192 2.401 -0.427", "H -1.229 0.884 0.890", "H -1.672 0.923 2.384", "H -0.855 0.540 -1.567", "H -1.412 -0.470 -2.609"], "intermediate 1": ["O -0.347 -0.477 -0.002", "Si 0.753 0.177 0.998", "O 0.414 1.640 1.780", "O 2.039 -0.745 1.597", "N -0.242 -0.616 2.587", "O -1.650 -2.738 0.353", "N 0.205 -0.742 -2.492", "O 1.706 0.927 -0.292", "O -2.217 1.209 -0.848", "O 0.109 2.426 -1.969", "H 0.254 0.200 -2.896", "H 0.714 2.412 1.280", "H 2.829 -0.696 1.041", "H 0.186 -0.383 3.487", "H -1.207 -0.280 2.618", "H 0.736 1.941 -1.377", "H -0.286 -1.636 2.529", "H -0.006 -0.644 -1.389", "H -0.537 -1.269 -2.963", "H -0.980 -3.409 0.546", "H 2.485 1.418 0.006", "H 1.098 -1.217 -2.653", "H -2.596 1.683 -0.093", "H -1.558 0.565 -0.449", "H -0.770 2.135 -1.646", "H -1.132 -1.882 0.247"], "saddle 2": ["O -0.278 -0.498 -0.046", "Si 0.799 0.184 0.976", "O 0.413 1.636 1.751", "O 2.092 -0.712 1.591", "N -0.211 -0.637 2.527", "O -1.789 -2.659 0.311", "N 0.250 -0.785 -2.477", "O 1.737 0.946 -0.309", "O -2.238 1.167 -0.833", "O 0.067 2.516 -1.875", "H 0.286 0.135 -2.926", "H 0.697 2.418 1.256", "H 2.893 -0.644 1.054", "H 0.189 -0.388 3.435", "H -1.187 -0.334 2.537", "H 0.713 1.991 -1.343", "H -0.219 -1.659 2.474", "H 0.025 -0.643 -1.287", "H -0.479 -1.338 -2.935", "H -1.204 -3.353 0.646", "H 2.505 1.455 -0.011", "H 1.148 -1.250 -2.633", "H -2.635 1.604 -0.065", "H -1.570 0.532 -0.453", "H -0.800 2.171 -1.576", "H -1.202 -1.856 0.211"], "intermediate 2": ["O -1.872 -0.130 0.735", "Si -0.273 -0.058 1.196", "O 0.379 1.408 1.711", "O 0.542 -1.476 1.600", "N -0.979 -0.170 3.057", "O -0.446 -1.829 -2.212", "N 3.080 0.155 -0.581", "O 0.349 0.039 -0.427", "O -2.613 -0.039 -2.018", "O -0.623 1.957 -2.063", "H -0.827 2.740 -1.530", "H 0.846 1.887 1.013", "H 1.057 -1.848 0.870", "H -0.232 -0.156 3.757", "H -1.605 0.610 3.273", "H -0.215 1.311 -1.427", "H -1.513 -1.030 3.209", "H 3.487 -0.729 -0.895", "H 3.412 0.875 -1.227", "H -0.578 -2.665 -1.741", "H 1.354 0.086 -0.489", "H 3.500 0.363 0.328", "H -2.074 -0.095 -0.225", "H -1.991 -0.771 -2.227", "H -2.067 0.764 -2.163", "H -0.097 -1.198 -1.526"], "saddle 3": ["O 1.086 0.132 -0.093", "Si 0.462 0.201 1.415", "O -0.719 -0.917 1.747", "O 1.462 0.568 2.676", "N 1.761 -1.985 1.513", "O -0.399 1.648 1.323", "N 0.662 2.126 -1.768", "O -2.451 -0.862 -1.717", "O 0.100 -1.875 -1.636", "O -2.458 1.710 -0.609", "H 0.931 0.942 -0.722", "H -1.617 -0.553 1.721", "H 2.050 -0.140 2.972", "H 1.689 -2.540 2.369", "H 1.341 -2.541 0.766", "H -0.713 2.017 2.161", "H 1.106 3.009 -1.508", "H 0.948 1.919 -2.727", "H -0.349 2.291 -1.782", "H 2.756 -1.904 1.291", "H -1.545 -1.261 -1.710", "H -2.995 -1.471 -1.195", "H 0.553 -1.855 -2.492", "H 0.536 -1.171 -1.093", "H -2.440 0.799 -0.979", "H -1.757 1.712 0.076"], "the products' complex": ["O 0.546 -0.820 -0.757", "Si 0.443 0.112 0.599", "O -0.277 -0.729 1.808", "O 1.944 0.553 1.031", "N 0.628 3.358 -1.204", "O -2.076 -2.598 0.986", "N 3.774 -1.367 1.409", "O -2.836 1.029 -0.963", "O -0.445 1.462 0.321", "O -2.025 -1.496 -1.527", "H -0.307 -1.125 -1.143", "H -0.949 -1.416 1.561", "H 2.642 -0.179 1.177", "H 1.218 4.001 -0.670", "H -0.082 3.929 -1.670", "H -2.180 -2.306 0.049", "H -2.953 -2.488 1.384", "H 3.360 -2.299 1.328", "H 4.532 -1.324 0.722", "H -0.025 2.195 -0.267", "H -3.565 1.076 -0.325", "H -2.021 1.240 -0.442", "H 4.212 -1.319 2.332", "H 1.217 2.962 -1.941", "H -2.330 -1.851 -2.376", "H -2.445 -0.602 -1.423"]}, "run_times": ["search by a learned potential (OrbMol-v2) plus a model of solvation (26 atoms): 829 s on 32 vCPUs (AMD EPYC).", "convergence of saddles, with the descents to their ends, by B3LYP-D4 in C-PCM water, in PySCF, 8 runs (26 atoms): 269 to 1,098 s each on 8 vCPUs (AMD EPYC, Intel Xeon).", "relaxation of the lowest candidates by B3LYP-D4 in C-PCM water, in PySCF, 5 runs (26 atoms): 72 to 430 s each on 8 vCPUs (AMD EPYC).", "vibrations by B3LYP-D4 in C-PCM water, in PySCF, 7 runs (26 atoms): 408 to 701 s each on 16 vCPUs (AMD EPYC, Intel Xeon).", "search by a learned potential (OrbMol-v2) plus a model of solvation, 4 runs (3 to 10 atoms): 10 to 237 s each on 4 vCPUs (AMD EPYC).", "relaxation of the lowest candidates by B3LYP-D4 in C-PCM water, in PySCF, 5 runs (3 to 16 atoms): 17 to 155 s each on 4 vCPUs (AMD EPYC, Intel Xeon).", "vibrations by B3LYP-D4 in C-PCM water, in PySCF, 5 runs (3 to 16 atoms): 7 to 267 s each on 4 vCPUs (AMD EPYC).", "search by a learned potential (OrbMol-v2) plus a model of solvation (16 atoms): 433 s on 16 vCPUs (AMD EPYC).", "def2-TZVPD single points in PySCF, in four functionals in SMD water, and in ωB97M-V also in C-PCM and a vacuum, 12 runs (3 to 26 atoms): 14 to 832 s each on 4 vCPUs (AMD EPYC, Intel Xeon)."]}